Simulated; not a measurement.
{"formula": "MgHfSe3", "space_group": "Cmc2_1", "property": "phonon spectrum", "method": {"name": "harmonic phonons by finite displacements in r²SCAN+rVV10", "program": "Our DFT code for the forces and phonopy 4.13 for the interpolation, with our own scripts for the force constants and sums", "known_error": "In our tests of r²SCAN, 11 of 136 crystals with a measured structure had an imaginary mode, and in 7 crystals whose lowest mode was at 20i to 73i cm⁻¹, VASP's lay within 9 cm⁻¹ of it."}, "notes": ["The force constants are from frozen waves at 6 distinct wavevectors, on a superlattice that is at least 7 Å across.", "The LO–TO splitting is from Born charges and ε∞ found by perturbation theory in our DFT code with r²SCAN.", "The optical frequencies at Γ are without the shift of the longitudinal modes.", "The zone's boundary is listed only where a wave doubles the cell.", "The dispersion's lines are in the reciprocal axes of the conventional cell, and run from Γ up to the wave that doubles the primitive cell. A point with * is interpolated, which is least sure for the lowest branches, and can make a real mode imaginary. At ζ = 0 the longitudinal modes have their shift for that direction. On a superlattice under 10 Å across, a low mode with * can be off by half or more, as one was in our test of HfVGe.", "A negative frequency is an imaginary one.", "Wavevectors q are in the reciprocal axes of the conventional cell. After ≡ comes the shortest equivalent one.", "The values leave out spin–orbit coupling.", "The remaining notes are on the crystal's structure and ground state.", "The gap in r²SCAN+rVV10 is typically 20 to 30% too narrow, by our tests."], "caution": "Some of these results are doubtful; see the notes after them.", "structure": {"cell": {"a": 3.818, "b": 19.094, "c": 6.702}, "sites": [["Mg", "4a", 0, 0.154, 0], ["Hf", "4a", 0, 0.3443, 0.0348], ["Se", "4a", 0, 0.0911, 0.3485], ["Se", "4a", 0, 0.2498, 0.6746], ["Se", "4a", 0, 0.418, 0.3398]], "relaxed_in": "r²SCAN+rVV10", "starting_structure": "a calculated one from the Alexandria database"}, "values": {"has_imaginary_modes": true, "most_imaginary_frequency_cm-1": -10, "most_imaginary_at": "q = (1, 0, 0) ≡ (0, 1, 0)", "highest_frequency_cm-1": 297, "optical_frequencies_at_gamma_cm-1": [38, 44, 72, 74, 81, 81, 95, 105, 105, 109, 115, 129, 157, 164, 170, 170, 187, 205, 208, 225, 233, 238, 241, 244, 252, 281, 285], "highest_longitudinal_frequency_at_gamma_cm-1": 297, "frequencies_at_zone_boundary_cm-1": {"q = (1, 0, 0) ≡ (0, 1, 0)": [-10, 18, 31, 39, 40, 71, 76, 80, 89, 89, 100, 104, 109, 115, 129, 158, 164, 170, 170, 189, 207, 208, 225, 233, 238, 241, 253, 254, 283, 290], "q = (0, 0, 1/2)": [38, 38, 42, 42, 67, 67, 77, 77, 88, 88, 107, 107, 122, 122, 142, 142, 171, 171, 177, 177, 207, 207, 225, 225, 239, 239, 260, 260, 293, 293], "q = (1, 0, 1/2) ≡ (0, 1, 1/2)": [42, 42, 47, 47, 68, 68, 76, 76, 81, 81, 108, 108, 122, 122, 141, 141, 171, 171, 177, 177, 207, 207, 226, 226, 239, 239, 259, 259, 291, 291], "q = (1/2, 1/2, 1/2)": [60, 60, 74, 74, 84, 84, 93, 93, 96, 96, 108, 108, 121, 121, 154, 154, 171, 171, 197, 197, 204, 204, 230, 230, 232, 232, 250, 250, 286, 286], "q = (1/2, 1/2, 0)": [66, 66, 71, 71, 83, 87, 95, 95, 97, 99, 119, 119, 131, 132, 156, 156, 166, 167, 201, 201, 207, 207, 221, 221, 233, 233, 250, 250, 278, 280]}, "dispersion_cm-1": {"(ζ, 0, 0)": {"ζ = 0": [0, 0, 0, 38, 44, 72, 74, 81, 82, 95, 105, 105, 109, 129, 137, 157, 164, 170, 187, 199, 205, 208, 225, 233, 238, 244, 252, 280, 281, 285], "ζ = 1/2*": [66, 67, 71, 71, 83, 87, 95, 95, 97, 99, 119, 119, 131, 131, 156, 156, 166, 167, 201, 201, 207, 207, 221, 221, 233, 233, 250, 250, 278, 279], "ζ = 1": [-10, 18, 31, 39, 40, 71, 76, 80, 89, 89, 100, 104, 109, 115, 129, 158, 164, 170, 170, 189, 207, 208, 225, 233, 238, 241, 253, 254, 283, 290]}, "(0, ζ, 0)": {"ζ = 0": [0, 0, 0, 38, 44, 72, 74, 81, 81, 96, 105, 105, 109, 115, 129, 158, 164, 170, 170, 189, 205, 209, 225, 234, 238, 241, 252, 255, 281, 293], "ζ = 1/2*": [-7, 12, 21, 39, 43, 72, 75, 81, 84, 94, 103, 105, 109, 115, 129, 158, 164, 170, 170, 189, 206, 209, 225, 233, 238, 241, 252, 254, 282, 291], "ζ = 1": [-10, 18, 31, 39, 40, 71, 76, 80, 89, 89, 100, 104, 109, 115, 129, 158, 164, 170, 170, 189, 207, 208, 225, 233, 238, 241, 253, 254, 283, 290]}, "(0, 0, ζ)": {"ζ = 0": [0, 0, 0, 38, 44, 73, 74, 81, 81, 95, 105, 106, 115, 115, 129, 157, 167, 170, 170, 187, 208, 214, 233, 238, 241, 241, 244, 279, 285, 297], "ζ = 1/12*": [-3, 9, 16, 40, 44, 71, 74, 81, 83, 94, 105, 107, 115, 117, 129, 157, 167, 170, 170, 187, 208, 214, 230, 238, 240, 241, 246, 278, 285, 297], "ζ = 1/4*": [12, 25, 44, 46, 54, 61, 75, 80, 87, 90, 100, 113, 117, 126, 127, 153, 168, 171, 171, 185, 209, 212, 221, 237, 238, 240, 252, 271, 288, 296], "ζ = 1/2": [38, 38, 42, 42, 67, 67, 77, 77, 88, 88, 107, 107, 122, 122, 142, 142, 171, 171, 177, 177, 207, 207, 225, 225, 239, 239, 260, 260, 293, 293]}}, "density_of_states": {"bin_width_cm-1": 20, "percent_of_modes": [0, 2, 7, 9, 15, 9, 5, 6, 8, 6, 7, 12, 5, 5, 4], "percent_imaginary": "<0.1"}, "mean_frequency_cm-1": null, "zero_point_energy_meV_per_atom": null, "vibrational_entropy_J_per_K_mol_atoms": null, "isochoric_heat_capacity_J_per_K_mol_atoms": null}, "ground_state": {"method": "r²SCAN+rVV10", "program": "our DFT code", "energy_above_hull_meV_per_atom": 101, "magnetic_order": "none"}, "notes_on_the_results": {"notes": ["There are imaginary modes at 1 of the 6 wavevectors that were calculated. The lowest calculated mode is 10i cm⁻¹ at the zone-boundary point q = (1, 0, 0) ≡ (0, 1, 0). It has 54% of its kinetic energy on Se and 40% on Hf, and moves the atoms mostly along c. So the crystal would probably distort at 0 K, unless zero-point motion prevents it. Heat can make such a structure stable, which harmonic phonons can't show.", "The sums over the modes don't count as values, since they need every mode to be real. With every imaginary mode taken as a real one of the same size, the sums over the zone give a mean frequency of 154 cm⁻¹, a zero-point energy of 28.7 meV per atom, and at 298 K an entropy of 36.5 and a heat capacity of 23.6 J/(K·mol of atoms)."]}, "run_times": {"this_property": ["Our DFT code, r²SCAN+rVV10 single point, 81 runs: from 8 s (10 atoms, 128 k-points) to 82 s (20 atoms, 64 k-points) on 16 vCPUs, summing to 38 min.", "Our DFT code, r²SCAN DFPT permittivity and Born charges with their ground state (10 atoms, 60 k-points, 270-point k-mesh for the density and further k-points of its own for the field's response): 60 s on 16 vCPUs (AMD EPYC).", "phonopy, phonon spectrum and thermal properties from given force constants (10 atoms): 4 s on 4 vCPUs (AMD EPYC).", "phonopy, phonon density of states from given force constants (10 atoms): 2 s on 4 vCPUs (AMD EPYC).", "phonopy, phonon dispersion from given force constants (10 atoms): 2 s on 4 vCPUs (AMD EPYC).", "Together these used 10 vCPU-hours."]}}